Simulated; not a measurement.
{"formula": "LaIrIn5", "space_group": "P4/mmm", "property": "optical response and colour of a metal", "method": {"name": "r²SCAN", "program": "dft", "known_error": "In our tests on 21 metals, its reflectance near 633 nm missed the measured one by 4 percentage points in the median, but by 19 to 28 in copper, TiN and AuAl₂, and in an earlier test by 38 in VN."}, "notes": ["The spectrum is that of independent particles, without local fields or spin–orbit coupling. The free electrons' damping isn't calculated, but taken as 0.1 eV. The transitions between bands are smeared by 0.1 eV, and their lifetimes, which would smooth peaks and dips, are left out.", "A reflectance is a flat surface's at normal incidence, and the colour is that of its mirror reflection in daylight. They and ε are means over polarisations. The film is free-standing and has that mean ε, and the sunlight is AM1.5G. The sphere is far smaller than the wavelength, and a value for a range is a mean over photon energy.", "r²SCAN misplaces the f levels of La, so the transitions from or to them are unreliable.", "The lowest plasmon is taken as the first energy at which ε₁ rises through zero with an ε₂ under 2, or under 5 if that zero is sharp. The strongest peak of energy loss can lie far higher. Over 8 eV ε₁ often grazes zero, so the plasmon can be many eV wide, and another zero could have counted. Its energy hasn't been tested against measurement."], "structure": {"cell": {"a": 4.716, "c": 7.621}, "sites": [["La", "1a", 0, 0, 0], ["Ir", "1b", 0, 0, 0.5], ["In", "1c", 0.5, 0.5, 0], ["In", "4i", 0, 0.5, 0.3076]], "relaxed_in": "r²SCAN", "starting_structure": "a calculated one from the Materials Project"}, "values": {"unscreened_plasma_energy_of_free_electrons_eV": 4.73, "least_unscreened_plasma_energy_over_polarisations_eV": 4.04, "polarisation_of_plasmon_and_onset": "across c", "lowest_plasmon_eV": 12.24, "interband_onset_eV": null, "reflectance_percent": {"450 nm": 55, "550 nm": 56, "633 nm": 58, "650 nm": 59}, "permittivity_at_633_nm": {"ε1": -1.4, "ε2": 22}, "interband_ε2": {"0.5 eV": 44, "0.75 eV": 36, "1 eV": 29, "1.25 eV": 25, "1.5 eV": 22, "2 eV": 21, "3 eV": 12, "5 eV": 8.5}, "plasmonic_quality_−ε1/ε2_at_633_nm": 0.06, "colour_CIELAB": {"L*": 80, "a*": 0, "b*": 1, "C*": 1}, "sunlight_absorbed_by_an_opaque_piece_percent": 40, "daylight_through_a_10_nm_film_percent": 21, "width_of_hyperbolic_range_eV": 0.0, "absorption_of_a_small_sphere_in_water_um2_per_um3": {"400 to 700 nm": 16, "700 to 1350 nm": 5.4}, "mean_interband_ε2_from_800_to_2500_nm": 30}, "ground_state": {"method": "r²SCAN", "program": "dft", "energy_above_hull_meV_per_atom": 0, "magnetic_order": "none"}, "notes_on_the_results": {"notes": ["The free electrons' plasma energy is 4.73 eV (5.0 across c and 4.0 along c). The plasmon is given for light polarised across c, where the crystal conducts best. That polarisation's ε₁ first rises through zero at 4.09 eV, but with an ε₂ of 8.6 that is too damped to count as a plasmon. The lowest zero that is sharp, or has little loss, is the plasmon at 12.24 eV.", "Up to 8 eV, the mean ε₂ of the transitions between bands has a local peak of 11 at 4.7 eV. For light polarised across c, the ε₂ of the transitions between bands is already over 1 at 0.3 eV, the lowest energy that is looked at, so no onset is given. A clear window, in which it stays under 1 just above the plasmon, is looked for only where the plasmon lies under 5 eV.", "At 633 nm, by axis, ε is −5.5 + 17i across c and 6.9 + 31i along c.", "The absorption of a small sphere of it in water has no strong, clear peak between 0.5 and 5 eV, but rises to 63 μm² per μm³ by 5 eV. The sphere's plasmon needs ε₁ near −3.5 and a small ε₂.", "From 1.01 eV to 2.15 eV, ε₁ is negative for one polarisation and positive for another, and that is the widest of several such stretches. But to count as hyperbolic it has to be larger in size than ε₂ in both, and no such range is 0.05 eV wide. Within that stretch it comes nearest at 1.84 eV, where ε is −6.0 + 20i across c and 8.8 + 30i along c."]}, "run_times": {"this_property": ["r²SCAN single point with independent-particle optics (7 atoms, 384 k-points, 65 empty bands): 5.1 min on 4 vCPUs (AMD EPYC)."]}}